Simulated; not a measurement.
{"stack_from_the_bottom_up": "W(110) | 7 atomic planes of N-terminated TiN(111) | Ru(0001)", "subject": "The electrical resistance and the adhesion of a thin crystalline layer between two conductors, as at the floor of a via in a chip's wiring.", "series": ["W(110) | 7 atomic planes of N-terminated TiN(111) | another conductor (what changes is that conductor, and with it the match of the lattices)", "Ru(0001) | 7 atomic planes of N-terminated TiN(111) | another conductor (what changes is that conductor, and with it the match of the lattices)", "Liners between W(110) and Ru(0001) (what changes is the liner, which is one sheet, a film of about 1 nm, or a few such films)"], "method": {"structure": "Plane-wave PAW r²SCAN in our DFT code, at 0 K, with a smooth cutoff centred on 510 eV and no spin–orbit coupling. The slab has 172 atoms and 73 Å², with vacuum beyond it and a dipole correction. Its crystals share one plane lattice, at which each bulk was relaxed along the normal. Each lead's outer planes keep that bulk's spacing, and the upper ones move as one block. The rest was relaxed with 12 k-points in the plane and 0.2 eV of Gaussian smearing, without spin.", "search": "The learned potentials PET-MAD-XS and PET-MAD proposed forms, in 450 relaxations and short anneals. Those varied each crystal's translation and twin, and the number of each lead's atoms at its face (by whole formula units), which come from or go to its bulk. 2 of 2 independent searches ended within 0.01 J/m² of PET-MAD's lowest. r²SCAN relaxed 6 forms, and the lowest that kept both leads' crystals whole is given. The faces, their terminations and orientation, and the repeat were chosen, and not searched. The interfaces were kept sharp, so mixing and reaction weren't tried.", "resistance": "Landauer transmission at zero bias between two semi-infinite perfect crystals, from plane-wave PAW DFT in our DFT code, in r²SCAN, PBEsol and LAK (the meta-GGA of Lebeda, Aschebrock and Kümmel), all on one structure. The junction's potential comes from a slab of 294 atoms, with about 15 Å or more of each crystal, k-points that span 38 Å or more, a Gaussian smearing of 0.1 eV and no search for lower electronic states. Each crystal's potential comes from a bulk run of its own. The plane waves fade out smoothly around 510 eV in r²SCAN, 480 eV in PBEsol and 570 eV in LAK. The conductance per area, G, is averaged over the electrons' energies at 300 K, with the atoms at rest, and is summed over 74 inequivalent k-points in r²SCAN, on a fixed mesh of 18×8. With G₁ and G₂ the perfect crystals' ballistic conductances, the specific resistance is 1/G − (1/G₁ + 1/G₂)/2, a formula that takes the arriving electrons' directions to be randomised. 1 fΩ m² is 10⁻¹⁵ Ω m².", "adhesion": "The work of adhesion parts two materials. A bare lead is left with a perfect, pure face, for which any atoms come from or go to its bulk, and a film stays on its other side. Each half keeps the stack's plane lattice, and was shaken and relaxed by r²SCAN, with no search for reconstructions. The energies are single points with 24 k-points and 0.15 eV of smearing, extrapolated to none, each with a search for lower electronic states, which tries other magnetic orders in r²SCAN only. PBEsol and RPBE use r²SCAN's structures, scaled evenly to their own mean volume of the two leads."}, "checks_and_errors": {"resistance": "This method missed its lab check. On sharp joins of 27 pairs of elemental metals, the main method differed from the resistances measured in cold, mostly sputtered multilayers by a factor of 1.8 on average, with 16 too high, and several off by over threefold. A magnet counted by a quarter of the sum of its two spins' resistances. Without the 4 pairs that mix most in those samples the mean factor was 1.6. Where two pairs' measurements differ by over 75%, it ordered them rightly 83% of the time. Through a layer of h-BN it was many orders of magnitude under the one measurement, whose transferred sheet may not have been in clean contact. We found no usable measurement for a conducting liner, a residue or a compound's join. As a second code, SIESTA with TBtrans repeated 88 of our smaller junctions in PBEsol, on the same structures and by the same formula. Of those, 53 had a liner or residue, and 81 were drawn at random. It gave no result on 2 more. It hadn't finished 2 more. Our DFT code's whole resistance differed from SIESTA's by a median 1.9%, and by at most 17%.", "adhesion": "Works of adhesion missed our lab check, on 12 similar pairs, nearly all with Cu. Clean cells at 0 K differed from the measurements, most of which were made hot, by 99% of their size on average (10 too high).", "our_tests_of_these_stacks": "In 12 stacks, longer leads with refined k-points moved the resistance by under 4%, but by 9% through graphene. In eight, denser k-points moved the work by under 1%. Relaxing 4 Å more of each lead moved the work by up to 3%, and the resistance by up to 4% in six joins and by 5, 9 and 21% through three crystalline films. In 11 such stacks drawn at random, a search of twice the effort from another seed found a form over 0.01 J/m² lower once, by 0.08 J/m². The match matters more: Mo(001) | TiN(001) | Mo(001) had about three times the resistance and twice the adhesion with Mo[100] along TiN[110], atom for atom, as with their cube axes aligned, at 8:9 cells.", "limits": "The film has no vacancies or grain boundaries, and its atoms are at rest, so it lacks a real film's own resistivity, and its resistance needn't rise with its thickness. A real liner is often amorphous, off its formula or oxidised. A small repeat has no widely spaced misfit dislocations, and fixes the crystals' orientation and strain."}, "layers_in_r²SCAN": {"lower W": {"crystal": "bcc", "surface_cells": 10, "principal_strains_in_the_plane_percent": [2.3, 1.2], "strain_along_the_normal_percent": -1.4}, "TiN": {"crystal": "rock salt", "surface_cells": 9, "principal_strains_in_the_plane_percent": [3.1, 2.1], "height_from_its_lowest_atom_to_its_highest_A": 7.34, "mean_and_largest_distance_of_an_atom_from_its_crystal's_site_A": [0.06, 0.3], "least_angle_between_its_closest_rows_of_metal_atoms_and_those_of_the_crystal_below_deg": 0}, "upper Ru": {"crystal": "hcp", "surface_cells": 12, "principal_strains_in_the_plane_percent": [-1.2, -2.2], "strain_along_the_normal_percent": 0.9, "least_angle_between_its_closest_rows_of_metal_atoms_and_those_of_the_crystal_below_deg": 29}, "atoms_added_to_the_lower_and_the_upper_lead's_perfect_face": [-1, 0]}, "resistance": {"by_method": {"r²SCAN": {"specific_resistance_fOhm_m2": 2.6, "conductance_per_fOhm_m2": 0.2827, "perfect_crystal's_ballistic_conductance_per_fOhm_m2": {"lower W": 0.78, "upper Ru": 1.71}, "percent_of_channels_reflected": {"lower W": 63.8, "upper Ru": 83.5}, "percent_that_must_reflect_for_want_of_a_channel_at_the_same_wavevector_of_this_cell": {"lower W": 0.0, "upper Ru": 54.0}, "change_in_the_resistance_on_every_other_k_point_percent": 2.7}, "PBEsol": {"specific_resistance_fOhm_m2": 2.42, "conductance_per_fOhm_m2": 0.3037, "perfect_crystal's_ballistic_conductance_per_fOhm_m2": {"lower W": 0.864, "upper Ru": 1.7}, "percent_of_channels_reflected": {"lower W": 64.9, "upper Ru": 82.1}, "percent_that_must_reflect_for_want_of_a_channel_at_the_same_wavevector_of_this_cell": {"lower W": 0.0, "upper Ru": 49.0}, "change_in_the_resistance_on_every_other_k_point_percent": 2.7}, "LAK": {"specific_resistance_fOhm_m2": 2.7, "conductance_per_fOhm_m2": 0.268, "perfect_crystal's_ballistic_conductance_per_fOhm_m2": {"lower W": 0.674, "upper Ru": 1.72}, "percent_of_channels_reflected": {"lower W": 60.2, "upper Ru": 84.4}, "percent_that_must_reflect_for_want_of_a_channel_at_the_same_wavevector_of_this_cell": {"lower W": 0.0, "upper Ru": 61.0}, "change_in_the_resistance_on_every_other_k_point_percent": 2.7}, "PBEsol+SOC": {"no_result": "It ran out of memory."}}, "range_across_methods_as_percent_of_their_mean": 10.8, "what_it_adds_to_a_via_of_10_by_10_nm_in_r²SCAN_ohm": 26.0}, "adhesion": {"lower W | TiN": {"work_of_adhesion_J_m2": {"r²SCAN": 4.2, "PBEsol": 5.16, "RPBE": 3.51}, "work_functions_of_the_parted_faces_in_r²SCAN_eV": {"lower half": 4.74, "upper half": 6.43}}, "TiN | upper Ru": {"work_of_adhesion_J_m2": {"r²SCAN": 2.63, "PBEsol": 3.32, "RPBE": 1.87}, "work_functions_of_the_parted_faces_in_r²SCAN_eV": {"lower half": 6.45, "upper half": 5.03}}}, "with_copper_for_comparison": {"Cu(111) | 7 atomic planes of N-terminated TiN(111) | Cu(111)": {"specific_resistance_fOhm_m2": {"r²SCAN": 2.62, "PBEsol": 2.2, "LAK": 2.89}, "work_of_adhesion_J_m2": {"r²SCAN": 1.85, "PBEsol": 2.19, "RPBE": 0.94}}}, "bonds_and_charges_in_r²SCAN": {"lower W | TiN": {"spacing_of_the_two_first_layers_A": 1.22, "their_ranges_of_heights_A": [0.12, 0.1], "pairs_of_the_two_materials": {"W-N": {"shortest_A": 2.06, "within_2.59_A": {"per_nm2": 36.7, "mean_A": 2.16}}, "W-Ti": {"shortest_A": 2.87, "within_3.48_A": {"per_nm2": 36.7, "mean_A": 3.04}}}, "atoms_at_the_interface": {"lower W": {"W": {"atoms": 9, "mean_bader_charge_e": 0.82}}, "TiN": {"N": {"atoms": 9, "mean_bader_charge_e": -1.72}}}}, "TiN | upper Ru": {"spacing_of_the_two_first_layers_A": 1.68, "their_ranges_of_heights_A": [0.37, 0.11], "pairs_of_the_two_materials": {"N-Ru": {"shortest_A": 1.96, "within_2.59_A": {"per_nm2": 28.6, "mean_A": 2.15}}, "Ti-Ru": {"shortest_A": 2.83, "within_3.48_A": {"per_nm2": 24.5, "mean_A": 3.08}}}, "atoms_at_the_interface": {"TiN": {"N": {"atoms": 9, "mean_bader_charge_e": -1.46}}, "upper Ru": {"Ru": {"atoms": 12, "mean_bader_charge_e": 0.29}}}}, "the leads' deeper relaxed planes": {"lower W": {"W": {"atoms": 20, "mean_bader_charge_e": 0.02}}, "upper Ru": {"Ru": {"atoms": 24, "mean_bader_charge_e": 0.01}}}, "net_bader_charge_e_per_nm2": {"lower W": 10.4, "TiN": -15.3, "upper Ru": 5.0}}, "structure": {"about": "The relaxed slab. Its first 20 atoms and its next 24 are perfect crystal, which the lower and the upper lead continue.", "cell_A": [[5.3319, 0.0, 0.0], [-2.5465, 13.7824, 0.0], [0.0, 0.0, 41.0]], "atoms_A": [["W", -2.037, 11.026, 8.709], ["W", 0.374, 12.404, 8.709], ["W", 0.0, 0.0, 8.709], ["W", 2.411, 1.378, 8.709], ["W", -0.509, 2.756, 8.709], ["W", 1.902, 4.135, 8.709], ["W", -1.019, 5.513, 8.709], ["W", 1.393, 6.891, 8.709], ["W", -1.528, 8.269, 8.709], ["W", 0.883, 9.648, 8.709], ["W", -0.577, 10.337, 6.5], ["W", 1.834, 11.715, 6.5], ["W", -1.086, 13.093, 6.5], ["W", 3.872, 0.689, 6.5], ["W", 0.951, 2.067, 6.5], ["W", 3.362, 3.446, 6.5], ["W", 0.442, 4.824, 6.5], ["W", 2.853, 6.202, 6.5], ["W", -0.068, 7.58, 6.5], ["W", 2.344, 8.959, 6.5], ["Ru", 1.554, 6.512, 31.833], ["Ru", -1.112, 6.512, 31.833], ["Ru", 0.202, 4.215, 31.833], ["Ru", 2.867, 4.215, 31.833], ["Ru", 4.181, 1.918, 31.833], ["Ru", 1.515, 1.918, 31.833], ["Ru", 0.281, 13.403, 31.833], ["Ru", -2.385, 13.403, 31.833], ["Ru", -1.072, 11.106, 31.833], ["Ru", 1.594, 11.106, 31.833], ["Ru", 2.907, 8.809, 31.833], ["Ru", 0.241, 8.809, 31.833], ["Ru", 2.89, 7.276, 33.984], ["Ru", 0.224, 7.276, 33.984], ["Ru", 1.538, 4.979, 33.984], ["Ru", 4.204, 4.979, 33.984], ["Ru", 0.185, 2.682, 33.984], ["Ru", 2.851, 2.682, 33.984], ["Ru", 4.164, 0.385, 33.984], ["Ru", 1.498, 0.385, 33.984], ["Ru", 0.264, 11.87, 33.984], ["Ru", 2.93, 11.87, 33.984], ["Ru", -1.089, 9.573, 33.984], ["Ru", 1.577, 9.573, 33.984], ["W", 3.572, 0.499, 15.354], ["W", 0.789, 2.033, 15.348], ["W", 3.355, 3.539, 15.363], ["W", 0.588, 5.022, 15.374], ["W", 3.169, 6.533, 15.372], ["W", 0.505, 8.039, 15.384], ["W", 3.205, 9.555, 15.407], ["W", 0.605, 11.149, 15.409], ["W", 0.295, 12.421, 13.091], ["W", 5.241, 0.013, 13.13], ["W", 2.335, 1.393, 13.149], ["W", 4.778, 2.774, 13.158], ["W", 1.912, 4.157, 13.158], ["W", -0.959, 5.531, 13.146], ["W", 1.482, 6.886, 13.116], ["W", -1.427, 8.253, 13.102], ["W", 0.963, 9.639, 13.118], ["W", -2.034, 11.029, 13.134], ["W", 1.834, 11.726, 10.922], ["W", -1.108, 13.114, 10.918], ["W", 3.846, 0.708, 10.916], ["W", 0.93, 2.077, 10.922], ["W", 3.354, 3.447, 10.927], ["W", 0.448, 4.816, 10.923], ["W", 2.874, 6.189, 10.915], ["W", -0.041, 7.568, 10.914], ["W", 2.365, 8.954, 10.921], ["W", -0.566, 10.338, 10.918], ["N", 1.656, 12.583, 16.547], ["N", 1.658, 0.451, 16.557], ["N", 4.268, 2.001, 16.604], ["N", 1.563, 3.51, 16.625], ["N", 4.167, 5.032, 16.634], ["N", 1.459, 6.517, 16.642], ["N", -1.194, 8.001, 16.641], ["N", 1.492, 9.525, 16.62], ["N", -1.114, 11.028, 16.592], ["Ti", 2.499, 11.101, 17.833], ["Ti", -0.148, 12.632, 17.797], ["Ti", 5.091, 0.393, 17.799], ["Ti", 2.417, 1.919, 17.852], ["Ti", -0.24, 3.473, 17.867], ["Ti", 2.432, 4.996, 17.886], ["Ti", -0.241, 6.519, 17.893], ["Ti", 2.427, 8.043, 17.859], ["Ti", -0.205, 9.554, 17.855], ["N", -1.929, 12.641, 18.983], ["N", 3.303, 0.389, 18.983], ["N", 0.646, 1.932, 18.999], ["N", 3.31, 3.456, 19.016], ["N", 0.646, 4.987, 19.032], ["N", 3.306, 6.521, 19.038], ["N", 0.653, 8.043, 19.032], ["N", 3.34, 9.576, 19.014], ["N", 0.7, 11.109, 18.997], ["Ti", -1.078, 11.12, 20.231], ["Ti", 1.616, 12.655, 20.218], ["Ti", 1.51, 0.395, 20.219], ["Ti", 4.209, 1.934, 20.222], ["Ti", 1.542, 3.463, 20.245], ["Ti", 4.202, 4.977, 20.248], ["Ti", 1.529, 6.514, 20.25], ["Ti", -1.127, 8.052, 20.249], ["Ti", 1.561, 9.577, 20.237], ["N", -0.163, 12.638, 21.411], ["N", 5.059, 0.387, 21.412], ["N", 2.422, 1.923, 21.417], ["N", -0.241, 3.441, 21.435], ["N", 2.415, 4.986, 21.448], ["N", -0.227, 6.528, 21.453], ["N", 2.445, 8.043, 21.445], ["N", -0.217, 9.584, 21.437], ["N", 2.483, 11.124, 21.421], ["Ti", 0.703, 11.126, 22.675], ["Ti", -1.954, 12.648, 22.685], ["Ti", 3.277, 0.387, 22.663], ["Ti", 0.611, 1.921, 22.686], ["Ti", 3.287, 3.445, 22.694], ["Ti", 0.642, 4.976, 22.7], ["Ti", 3.327, 6.52, 22.694], ["Ti", 0.673, 8.063, 22.702], ["Ti", 3.36, 9.589, 22.692], ["N", 1.607, 12.644, 23.781], ["N", 1.511, 0.387, 23.522], ["N", 4.18, 1.915, 23.874], ["N", 1.526, 3.442, 23.79], ["N", 4.201, 4.973, 23.529], ["N", 1.55, 6.513, 23.889], ["N", -1.11, 8.05, 23.793], ["N", 1.579, 9.589, 23.526], ["N", -1.073, 11.116, 23.873], ["Ru", 2.901, 7.282, 25.387], ["Ru", 0.216, 7.281, 25.384], ["Ru", 1.537, 4.97, 25.386], ["Ru", 4.203, 4.979, 25.491], ["Ru", 0.197, 2.687, 25.39], ["Ru", 2.847, 2.687, 25.388], ["Ru", 4.163, 0.375, 25.377], ["Ru", 1.5, 0.385, 25.485], ["Ru", 0.278, 11.876, 25.39], ["Ru", 2.924, 11.878, 25.382], ["Ru", -1.088, 9.567, 25.383], ["Ru", 1.578, 9.575, 25.488], ["Ru", 1.556, 6.514, 27.526], ["Ru", -1.12, 6.532, 27.526], ["Ru", 0.224, 4.215, 27.525], ["Ru", 2.854, 4.197, 27.526], ["Ru", 4.183, 1.92, 27.526], ["Ru", 1.506, 1.936, 27.525], ["Ru", 0.303, 13.405, 27.523], ["Ru", -2.399, 13.387, 27.522], ["Ru", -1.069, 11.109, 27.523], ["Ru", 1.587, 11.125, 27.524], ["Ru", 2.93, 8.811, 27.525], ["Ru", 0.228, 8.792, 27.524], ["Ru", 2.893, 7.28, 29.684], ["Ru", 0.226, 7.275, 29.684], ["Ru", 1.542, 4.982, 29.684], ["Ru", 4.207, 4.981, 29.706], ["Ru", 0.188, 2.686, 29.684], ["Ru", 2.852, 2.681, 29.684], ["Ru", 4.168, 0.387, 29.683], ["Ru", 1.501, 0.386, 29.705], ["Ru", 0.268, 11.875, 29.683], ["Ru", 2.932, 11.87, 29.682], ["Ru", -1.085, 9.576, 29.682], ["Ru", 1.581, 9.575, 29.705], ["W", -1.858, 12.779, 15.47]]}, "run_times": ["r²SCAN relaxation of a bulk crystal, in our DFT code, 3 runs (1 to 2 atoms): 4 to 8 s each on 8 vCPUs (AMD EPYC).", "r²SCAN relaxation of the bulk crystals on their common plane lattice, in our DFT code (2 atoms): 108 s on 16 vCPUs (AMD EPYC).", "search for the stack's forms with the learned potentials PET-MAD-XS and PET-MAD, 2 runs (172 atoms): 1,099 to 1,611 s each on 16 vCPUs (AMD EPYC).", "r²SCAN relaxation of the stack, in our DFT code, 6 runs (171 to 173 atoms): 41 to 62 s each on one H200.", "r²SCAN single point of a strained bulk crystal, in our DFT code, 2 runs (1 to 2 atoms): 51 to 53 s each on 16 vCPUs (AMD EPYC).", "r²SCAN single point, in our DFT code, 5 runs (50 to 172 atoms): 30 to 114 s each on one H200.", "r²SCAN relaxation of one of the parted halves, in our DFT code, 4 runs (50 to 123 atoms): 10 to 22 s each on one H200.", "PBEsol relaxation of a bulk crystal, in our DFT code (1 atoms): 8 s on 16 vCPUs (AMD EPYC).", "PBEsol relaxation of a bulk crystal, in our DFT code (2 atoms): 10 s on 8 vCPUs (AMD EPYC).", "PBEsol single point, in our DFT code, 5 runs (50 to 172 atoms): 20 to 61 s each on one H200.", "RPBE relaxation of a bulk crystal, in our DFT code (1 atoms): 7 s on 16 vCPUs (AMD EPYC).", "RPBE relaxation of a bulk crystal, in our DFT code (2 atoms): 10 s on 8 vCPUs (AMD EPYC).", "RPBE single point, in our DFT code, 5 runs (50 to 172 atoms): 21 to 57 s each on one H200.", "PBEsol single point of a strained bulk crystal, in our DFT code (1 atoms): 33 s on 16 vCPUs (AMD EPYC).", "RPBE single point of a strained bulk crystal, in our DFT code (1 atoms): 42 s on 16 vCPUs (AMD EPYC).", "r²SCAN transmission in our DFT code (294 atoms): 531 s on one H200.", "PBEsol transmission in our DFT code (294 atoms): 165 s on one H200.", "LAK transmission in our DFT code (294 atoms): 206 s on one H200.", "transmission in our DFT code, with no result as it ran out of memory: 692 s on one H200.", "PBEsol+SOC transmission in our DFT code, in which at least one calculation stopped for want of memory, 2 runs: 9 to 453 s each on 32 vCPUs (AMD EPYC, Intel Xeon)."]}